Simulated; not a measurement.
{"formula": "K4La3PuS8", "space_group": "R-3m", "property": "effective masses", "method": {"name": "r²SCAN+rVV10 without spin–orbit coupling or phonons, as the bare bands' conductivity masses, averaged over each edge's carriers at 300 K", "program": "The DFT code and BoltzTraP2 26.3.1"}, "notes": ["A carrier's mass is the harmonic mean over directions.", "The distance to the next band is the least at one k-point, among the states within 0.1 eV of the edge.", "The masses are averaged over magnetic domains.", "A density-of-states mass is that of one band with both spins which would hold as many carriers.", "The moments are held in their order, which a real crystal may have lost at 300 K. Another order, even of nearly the same energy, can halve or double a heavy mass.", "Values are capped at 50 mₑ. A heavier mass is only rough, and the interpolation's noise can make it far too light.", "The calculated cell is nearly 4 copies of a smaller one. That folds the bands, so the next band can be the same one, brought from another wavevector.", "In reality an actinide's 5f bands are much changed by spin–orbit coupling and by correlation, which are left out, so the figures for any edge that is made of them are only a rough guide.", "The remaining notes are on the crystal's structure and ground state.", "A partly filled 5f shell has several states in r²SCAN, and a calculation can end in one that is up to 0.1 eV per atom above the lowest, with another gap and another ranking of the magnetic orders.", "r²SCAN puts the filled 5f levels of plutonium too high and the empty ones too low, so the real gap may be much wider than r²SCAN's.", "With spin–orbit coupling a gap in r²SCAN+rVV10 is usually too narrow, so it needn't be nearer the real one than the gap without.", "r²SCAN+rVV10 can choose the wrong magnetic order, or give one to a crystal that really has none."], "caution": "Some of these results are doubtful; see the notes after them.", "values": {"electron_mass_mₑ": 11, "electron_masses_by_direction_mₑ": {"in the ab plane": 7.6, "along c": "over 50"}, "electron_density_of_states_mass_mₑ": 9.2, "effective_density_of_conduction_states_at_300_K_per_cm3": 7.1e+20, "distance_to_the_next_conduction_band_of_its_spin_eV": 0.0, "distance_to_the_conduction_bottom_of_the_other_spin_eV": 0.56, "hole_mass_mₑ": "over 50", "hole_masses_by_direction_mₑ": {"in the ab plane": "over 50", "along c": "over 50"}, "hole_density_of_states_mass_mₑ": 13, "effective_density_of_valence_states_at_300_K_per_cm3": 1.1e+21, "distance_to_the_next_valence_band_of_its_spin_eV": 0.1, "distance_to_the_valence_top_of_the_other_spin_eV": 1.52}, "structure": {"cell": {"a": 8.48, "c": 21.745}, "sites": [["K", "3a", 0, 0, 0], ["K", "9e", 0.5, 0, 0], ["La", "9d", 0.5, 0, 0.5], ["Pu", "3b", 0, 0, 0.5], ["S", "6c", 0, 0, 0.2378], ["S", "18h", 0.1634, 0.8366, 0.5699]], "relaxed_in": "r²SCAN+rVV10", "starting_structure": "a calculated one from the Alexandria database"}, "ground_state": {"method": "r²SCAN+rVV10", "program": "dft", "energy_above_hull_meV_per_atom": 2, "magnetic_order": "ferromagnetic", "kind_of_order_is_decided_in_this_method": false}, "notes_on_the_results": {"notes": ["Electrons: 7.62 mₑ in the ab plane and 370 along c, with a harmonic mean of 11.3. Their density-of-states mass, that of one band with both spins which would hold as many carriers as all their valleys do, is 9.24 mₑ. At the edge's own wavevector, the next band of its spin lies 0.17 eV higher. Among the states within 0.1 eV of the edge, that vertical distance falls to zero. The other spin's edge lies about 0.56 eV higher.", "Holes: 210 mₑ in the ab plane and 1100 along c, with a harmonic mean of 290. Their density-of-states mass, that of one band with both spins which would hold as many carriers as all their valleys do, is 12.6 mₑ. At the edge's own wavevector, the next band of its spin lies 0.10 eV lower. Among the states within 0.1 eV of the edge, that vertical distance is no smaller. The other spin's edge lies about 1.52 eV lower.", "The gap of these bands, 0.96 eV, is well under HSE06's, 2.60, so their edges may be other states than the real ones, or have other shapes.", "The remaining notes are on the crystal's structure and ground state.", "The ground state's moments on plutonium are the spins alone, without the orbital moments that spin–orbit coupling brings. The real moments on plutonium, and their order, may be quite different, or they may vanish.", "The magnetic order is undecided, since the lowest states are too close to rank with confidence."], "on_the_method": {"known_error": "We have no test on magnets or on bands as narrow as its electrons' and holes', whose masses depend strongly on the functional, and whose real carriers often hop as small polarons."}}, "run_times": {"this_property": ["r²SCAN+rVV10 single point with band energies, 5 runs (16 atoms, 108 k-points, spin-polarised): from 74 s (bands at 320 k-points) to 3.5 min (bands at 269 k-points) on 16 vCPUs, summing to 11 min.", "BoltzTraP2, band interpolation and Boltzmann transport (16 atoms, 8 bands, 268 irreducible k-points): 3 s on 4 vCPUs (Intel Xeon).", "Together these used 3.0 vCPU-hours."]}}